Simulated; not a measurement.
{"formula": "Mn2Pd2Au", "space_group": "C2/m", "property": "Mössbauer parameters", "of": {"nucleus": "197Au"}, "method": {"name": "r²SCAN", "program": "dft", "known_error": "Those of linear gold(I) were 11 to 38% too small, and those of square-planar gold(III) up to 1.9 mm/s off, most of all where the measured one is near zero. These runs use the DFT code's usual PAW data, as the ground state did."}, "notes": ["The hyperfine field rests on the calculated magnetic order, leaves out its orbital and dipolar parts, which can be as large, and isn't given as a value. It has hardly been tested at this nucleus, and may be several times off.", "Spin–orbit coupling is left out, which can move the gradients at and beside Au. In our tests it moved some heavy elements' by next to nothing, and Bi's in Bi₂Se₃ by over half.", "The gradients are those of the magnetic state, whose order, uneven filling of the orbitals or slight distortion can give a site a gradient or an asymmetry that the structure's symmetry forbids.", "Where the asymmetry is near 1, the signs and Vzz's axis say little.", "The line was fitted to shifts from −1.47 to +2.45 mm/s, so one outside that range may be further off.", "The remaining notes are on the crystal's structure and ground state.", "r²SCAN can give a metal moments that are too large, or that the real one lacks, and can choose the wrong order.", "r²SCAN's large moments on Mn made several metals' volumes over 5% too large in our tests."], "structure": {"cell": {"a": 8.713, "b": 3.91, "c": 6.124, "beta": 132.63}, "sites": [["Mn", "4i", 0.4095, 0, 0.2108], ["Pd", "4i", 0.2005, 0, 0.612], ["Au", "2a", 0, 0, 0]], "relaxed_in": "r²SCAN", "starting_structure": "a calculated one from the Alexandria database"}, "values": {"sites": {"Au": {"isomer_shift_mm_per_s": null, "quadrupole_splitting_mm_per_s": -1.5, "Vzz_1e21_V_per_m2": -12.4, "asymmetry": 0.96, "Vzz_axis": "at 80° to its shortest bond (to Mn)", "contact_hyperfine_field_T": null}}}, "ground_state": {"method": "r²SCAN", "program": "dft", "energy_above_hull_meV_per_atom": 50, "magnetic_order": "antiferromagnetic"}, "notes_on_the_results": {"notes": ["The parameters are for atoms at rest. Velocities are for the γ ray of 77.3 keV. The splitting has the sign of eQVzz, for the ground level's tabulated quadrupole moment Q of +547 mb (Stone, IAEA, INDC(NDS)-0833, 2021).", "At Au the isomer shift comes out as +3.02 mm/s.", "At Au the calculation gives a contact hyperfine field of size 88.9 T.", "By Löwdin's projections in the DFT code, Au's d orbitals hold 9.70 electrons, and dxy + dx²−y² − (dxz + dyz)/2 − dz² is −0.02, with z along the axis of Vzz. These counts move charge from anions to cations, so they compare only between sites with like neighbours, and to about 0.03 electron. A positive imbalance makes Vzz more positive, but uneven p orbitals, which aren't counted, often outweigh it.", "The isomer shift is against a source in Pt, from the density at the nucleus by a straight line that is fitted to the measured shifts of 12 sites. It misses those by nearly a fifth of their range, so the shift isn't given as a value."]}, "run_times": {"this_property": ["r²SCAN single point with electric field gradients (10 atoms, 2,700 k-points, spin-polarised): 3.4 min on 16 vCPUs (Intel Xeon).", "r²SCAN single point with electric field gradients on a coarser k-mesh as a check (10 atoms, 1,296 k-points, spin-polarised): 46 s on 16 vCPUs (Intel Xeon).", "r²SCAN single point (10 atoms, 648 k-points, spin-polarised): 39 s on 16 vCPUs (AMD EPYC).", "Together these used 76 vCPU-minutes."]}}